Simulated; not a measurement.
{"compound": "In2(C8H15N2)2(Et)4", "formula": "C24H50In2N4", "g_per_mol": 624.3, "ligands_with_charges_guessed_from_their_bond_lengths": {"C8H15N2": "CCC(C)N=C1CCC[N-]1, bound by 2 N to 2 metal atoms in the start", "Et": "C[CH2-], bound by 1 C in the start"}, "crystal": "This packing is hypothetical. The start is the measured structure of Al2(C8H15N2)2(Et)4 (at 170 K, Wasslen et al., 2010, doi:10.1039/c0dt00267d; COD 7026207), with its Al replaced by In. A real crystal of the compound, if there is one, may pack or join in another way, which would probably make it less volatile. As it's used here, it's in P2_1/c and is made of molecules, with 2 C24H50In2N4 in a primitive cell.", "method": "Plane-wave PAW DFT in VASP 6.6.1, at 520 eV, without spin–orbit coupling. rev-vdW-DF2 relaxed the crystal, with its cell and in its starting symmetry unless a mode at Γ proved clearly unstable, and the free molecule. r²SCAN-D4, r²SCAN+rVV10 and, in all but the dearest crystals, PBE0-D4 are single points on those structures. The compound is taken to stay this crystal and to evaporate whole: melting, other crystal forms, the loss of a ligand and decomposition weren't calculated, so a value doesn't show that it can be sublimed. Each molecule is in a cube that keeps it over 9 Å from its images, with a dipole correction. The crystal's k-mesh is 2×2×1 for its energies, in a primitive cell of 8.1×8.8×19.6 Å, and repeats over at least 10.5 Å for its relaxation. PBE0's exact exchange is cut off at 7 Å in both phases. No other size of molecule was tried in the vapour. Its vibrations weren't calculated, so it has no vapour pressure, and the crystal's stability is untested.", "known_errors": ["In a check against measurements, rev-vdW-DF2 met our marks for enthalpies and temperatures, but missed our mark for changes between like compounds. They're mostly halides, carbonyls, cyclopentadienyls and β-diketonates, with no amide or alkoxide. Some vibrations, single points and gases' shapes were redone after its first scores.", "On 69 measured crystals the enthalpy's mean error was 13% in rev-vdW-DF2, 13% in r²SCAN-D4, 19% in r²SCAN+rVV10 and 11% in PBE0-D4, with biases of +8%, +3%, +17% and +3%. Part of that is the measurements', as two of one compound differ by 13% on average, in the 39 that have several. In rev-vdW-DF2 the change between 92 like pairs was off by 14 kJ/mol (81% of its mean size), with the right sign in 40 of the 53 changes of 10 kJ/mol or more.", "On 29, the kelvins at which a measured pressure is reached were off by 8%, 12%, 8% and 12%, in that order of methods, and the pressures by a mean 1.0, 1.6, 1.0 and 1.7 powers of ten. For the 16 metal-organics, hypothetical packings included, log10 of the calculated pressure over the measured one averaged +1.2, +1.9, +0.1 and +2.4, and 9 M(acac)3's entropies of sublimation were 12 to 20% too high, which r²SCAN+rVV10's high enthalpies offset.", "Hypothetical packings were off by 24% in 25 enthalpies and 15% in 6 temperatures, in rev-vdW-DF2. The worst temperature, ZrBr4's, was off by -44%.", "A second DFT program, our DFT code, repeated 44 early crystals' static energies on the same structures. It differed by a mean 1.5% in r²SCAN+rVV10, but was always lower in rev-vdW-DF2: by 4 to 7% for compounds with carbon, and by up to 18% for halides.", "In small crystals, 680 eV (six tested) or finer grids (five) moved the static energies by 0.6% at most. Another 3 Å on the least vacuum and the mesh's least repeat (eleven) moved them by up to 0.3%, or 2% in SbI3. A larger cell for the vibrations moved six crystals' entropies by up to 1.6%, and their lowest optical modes by up to 7%, but in 39 whose first cell had forces of over 0.04 eV/Å it moved the entropy by up to 6%, and in 17 of those a low mode by 10 to 58%. ", "For a random 30 early molecules of over 35 atoms, a longer search of the gas's shapes, from another seed, gained at most 0.6 kJ/mol (0.3% of the static energy). "], "spin": {"net_unpaired_electrons": "0", "about": "No other spin of the crystal's own molecule was calculated. The monomer's spin was chosen separately."}, "sublimation": [{"change": "In2(C8H15N2)2(Et)4, crystal → In2(C8H15N2)2(Et)4, gas", "static_energy_kJ_per_mol": {"rev-vdW-DF2": 167.4, "r²SCAN-D4": 148.2, "r²SCAN+rVV10": 172.2, "PBE0-D4": 139.5, "range": "32.7 kJ/mol, 21% of their mean size"}, "enthalpy_at_298_K_kJ_per_mol_guessed_as_2RT_less": {"rev-vdW-DF2": 162.5, "r²SCAN-D4": 143.3, "r²SCAN+rVV10": 167.3, "PBE0-D4": 134.5, "range": "32.8 kJ/mol, 22% of their mean size"}}, {"change": "1/2 In2(C8H15N2)2(Et)4, crystal → InC12H25N2 (the monomer), gas", "static_energy_kJ_per_mol": {"rev-vdW-DF2": 119.3, "r²SCAN-D4": 111.9, "r²SCAN+rVV10": 126.9, "PBE0-D4": 109.8, "range": "17.1 kJ/mol, 15% of their mean size"}, "enthalpy_at_298_K_kJ_per_mol_guessed_as_2RT_less": {"rev-vdW-DF2": 114.4, "r²SCAN-D4": 107.0, "r²SCAN+rVV10": 121.9, "PBE0-D4": 104.9, "range": "17.0 kJ/mol, 15% of their mean size"}}], "parts_of_the_first_static_energy_kJ_per_mol": {"parting_the_rigid_molecules_in_rev-vdW-DF2": 171.3, "their_relaxing_in_the_gas_in_rev-vdW-DF2": -3.9, "the_D4_term_of_r²SCAN-D4": 102.1, "the_D4_term_of_PBE0-D4": 160.3}, "in_rev-vdW-DF2": {"mean_bonds_Å": {"relaxed_crystal": {"In–N": 2.24, "In–C": 2.203}, "gas": {"In–N": 2.243, "In–C": 2.205}}, "crystal": {"density_g_per_cm3": 1.501, "short_contacts_between_molecules_Å": {"H···H": 2.13, "C···H": 2.81, "C···C": 3.59}, "space_group": "P2_1/c", "hall_symbol": "-P 2ybc", "cell_Å_and_degrees": [8.123, 19.605, 10.931, 90.0, 127.499, 90.0], "fractional_sites": "In 0.6246 0.9332 0.1580; N 0.4899 0.0267 0.1816; N 0.4107 0.8907 0.9173; C 0.5487 0.0900 0.1784; C 0.0152 0.7708 0.8867; C 0.4565 0.7651 0.9658; C 0.8270 0.8893 0.4931; C 0.9873 0.8997 0.1442; C 0.5493 0.1365 0.2908; C 0.4165 0.0258 0.2760; C 0.5281 0.0861 0.3875; C 0.1654 0.8304 0.9391; C 0.3040 0.8249 0.8882; C 0.6460 0.8666 0.3300; C 0.9071 0.9597 0.1838; H 0.9213 0.7770 0.9278; H 0.0960 0.7215 0.9309; H 0.9080 0.7670 0.7597; H 0.3739 0.7159 0.9321; H 0.5606 0.7634 0.9333; H 0.5524 0.7696 0.0923; H 0.8487 0.8560 0.5838; H 0.8055 0.9416 0.5184; H 0.9755 0.8894 0.5097; H 0.1292 0.9126 0.1565; H 0.8711 0.8829 0.0238; H 0.0244 0.8548 0.2181; H 0.4141 0.1711 0.2242; H 0.6879 0.1691 0.3581; H 0.2457 0.0330 0.2013; H 0.4499 0.9766 0.3350; H 0.6832 0.0700 0.4894; H 0.4429 0.1070 0.4276; H 0.0768 0.8786 0.8923; H 0.2646 0.8350 0.0660; H 0.1996 0.8156 0.7623; H 0.4987 0.8670 0.3148; H 0.6695 0.8137 0.3095; H 0.8731 0.0041 0.1103; H 0.0236 0.9761 0.3045"}, "gas": {"In2(C8H15N2)2(Et)4": {"search": "The learned potential OrbMol-v2 relaxed 40 shaken starts, with any groups turned, and no other isomer tried. DFT relaxed the shape that it has in the crystal's start, and the potential's lowest. The second ended lower, by 0.8 kJ/mol.", "ligand_atoms_at_bonding_distance": "In has 2 C and 2 N (×2)", "dipole_D": 0.27, "structure_Å": "In -0.804 0.678 -1.618; In 0.832 -0.570 1.664; N -1.251 1.654 0.352; N 1.177 -1.654 -0.258; N 1.382 0.150 -1.740; N -1.384 -0.224 1.746; C -1.801 0.979 1.367; C 1.717 -1.070 -1.331; C 3.322 3.127 -3.177; C -3.128 -3.434 2.903; C 1.869 0.534 -4.158; C -1.929 -0.825 4.104; C -2.858 2.453 -3.148; C -3.383 -1.049 -1.201; C 3.010 -2.281 3.107; C 3.366 1.174 1.137; C -2.886 1.808 2.057; C 2.682 -2.019 -2.045; C -1.711 3.050 0.395; C 1.524 -3.082 -0.252; C -3.076 2.984 1.095; C 2.843 -3.160 -1.035; C 2.266 2.342 -2.398; C -2.139 -2.509 2.194; C 2.259 0.838 -2.707; C -2.247 -1.038 2.620; C -1.337 2.323 -2.999; C -1.911 -1.219 -1.590; C 1.488 -2.089 3.135; C 1.885 1.350 1.490; H 3.344 4.178 -2.854; H 3.128 3.120 -4.260; H 4.329 2.708 -3.013; H -3.073 -4.453 2.492; H -2.930 -3.504 3.983; H -4.165 -3.079 2.774; H 2.567 1.006 -4.867; H 1.876 -0.548 -4.353; H 0.858 0.912 -4.373; H -2.641 -1.366 4.747; H -0.916 -1.185 4.339; H -1.982 0.242 4.369; H -3.144 3.278 -3.825; H -3.356 2.644 -2.183; H -3.305 1.531 -3.556; H -3.918 -2.016 -1.153; H -3.929 -0.416 -1.920; H -3.490 -0.575 -0.211; H 3.348 -3.050 3.824; H 3.373 -2.589 2.112; H 3.539 -1.348 3.362; H 3.881 2.144 1.002; H 3.916 0.627 1.919; H 3.496 0.610 0.198; H -2.503 2.141 3.040; H -3.804 1.235 2.250; H 2.204 -2.368 -2.978; H 3.628 -1.536 -2.330; H -0.995 3.661 0.983; H -1.758 3.484 -0.613; H 0.728 -3.663 -0.761; H 1.602 -3.465 0.776; H -3.858 2.742 0.356; H -3.355 3.922 1.595; H 3.688 -2.947 -0.359; H 3.016 -4.139 -1.502; H 2.442 2.460 -1.316; H 1.265 2.758 -2.602; H -2.303 -2.554 1.105; H -1.106 -2.858 2.371; H 3.297 0.485 -2.548; H -3.300 -0.741 2.448; H -0.896 3.268 -2.643; H -0.879 2.120 -3.980; H -1.824 -1.660 -2.598; H -1.389 -1.892 -0.895; H 0.971 -3.046 2.959; H 1.173 -1.748 4.135; H 1.776 1.876 2.454; H 1.362 1.949 0.733"}, "InC12H25N2 (the monomer)": {"search": "The learned potential OrbMol-v2 relaxed 48 shaken starts, with its groups turned and its ligands swung about the metal. DFT relaxed the shape that it has in the crystal's start, and the potential's lowest. The second ended lower, by 74.1 kJ/mol.", "net_unpaired_electrons": 0, "ligand_atoms_at_bonding_distance": "In has 2 C and 2 N", "dipole_D": 1.29, "structure_Å": "In 0.677 -0.809 -0.739; N 0.013 0.594 0.935; N -1.130 0.544 -1.023; C -0.940 1.108 0.173; C 2.013 1.753 -1.848; C -1.323 -2.829 0.502; C -1.749 -0.004 3.347; C 1.837 1.226 2.417; C -1.836 2.313 0.387; C -2.079 1.321 -1.810; C 2.330 0.266 -1.681; C -0.059 -2.826 -0.359; C -2.854 2.145 -0.757; C -0.225 0.088 3.335; C 0.322 1.060 2.274; H 1.751 2.222 -0.886; H 1.158 1.911 -2.525; H 2.870 2.312 -2.264; H -1.732 -3.847 0.628; H -2.117 -2.206 0.059; H -1.127 -2.429 1.509; H -2.134 -0.298 2.358; H -2.101 -0.748 4.077; H -2.201 0.965 3.615; H 2.106 1.585 3.422; H 2.339 0.258 2.253; H 2.225 1.939 1.674; H -1.235 3.234 0.272; H -2.294 2.342 1.385; H -1.552 1.988 -2.524; H -2.739 0.668 -2.404; H 3.217 0.118 -1.043; H 2.555 -0.207 -2.650; H -0.249 -3.282 -1.344; H 0.747 -3.413 0.109; H -3.717 1.562 -0.398; H -3.230 3.101 -1.150; H 0.214 -0.908 3.138; H 0.140 0.403 4.329; H -0.153 2.050 2.442"}}}, "doubts": ["In is larger than Al, and has few and small ligands here, so the real compound may well form bridges, and be far less volatile."], "run_times": ["r²SCAN single point on a molecule, to choose its spin, in VASP (80 atoms): 69 s on 32 vCPUs (AMD EPYC).", "rev-vdW-DF2 relaxation of a crystal and its cell in VASP (160 atoms): 1,808 s on 16 vCPUs (AMD EPYC).", "single points on a crystal, up to r²SCAN+rVV10, in VASP (160 atoms): 861 s on 16 vCPUs (AMD EPYC).", "single points on a crystal, up to PBE0, in VASP (160 atoms): 2,651 s on 16 vCPUs (AMD EPYC).", "rev-vdW-DF2 single point on a molecule in its crystal's shape, in VASP (80 atoms): 155 s on 32 vCPUs (AMD EPYC).", "a search of a molecule's shapes, with the learned potential OrbMol-v2, 3 runs (40 to 80 atoms): 186 to 340 s each on 8 vCPUs (AMD EPYC, Intel Xeon).", "rev-vdW-DF2 relaxation of a molecule in VASP, 2 runs (80 atoms): 524 to 980 s each on 32 vCPUs (AMD EPYC).", "single points on a molecule, up to r²SCAN+rVV10, in VASP (80 atoms): 489 s on 32 vCPUs (AMD EPYC).", "single points on a molecule, up to PBE0, in VASP (80 atoms): 377 s on 32 vCPUs (AMD EPYC).", "r²SCAN single point on a molecule, to choose its spin, in VASP (40 atoms): 66 s on 16 vCPUs (Intel Xeon).", "rev-vdW-DF2 relaxation of a molecule in VASP, 2 runs (40 atoms): 529 to 1,569 s each on 16 vCPUs (AMD EPYC).", "single points on a molecule, up to r²SCAN+rVV10, in VASP (40 atoms): 400 s on 16 vCPUs (AMD EPYC).", "single points on a molecule, up to PBE0, in VASP (40 atoms): 175 s on 16 vCPUs (Intel Xeon)."]}